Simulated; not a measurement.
{"formula": "SrCuInSe3", "space_group": "P2_1/m", "property": "electric field gradients and quadrupole couplings", "method": {"name": "r²SCAN+rVV10", "program": "dft", "known_error": "In our tests on 74 crystals, 83 quadrupole couplings of various elements lay typically 10% from the measured ones, and within 25% four times in five, though small ones can be far off."}, "notes": ["The gradients are for atoms at rest. Vzz is the tensor's principal value of largest size. A coupling is the size of eQVzz/h, for the isotope's tabulated quadrupole moment Q (Stone, IAEA, INDC(NDS)-0833, 2021). A site's number counts its element's sites in the structure's order.", "Spin–orbit coupling is left out, which can move the gradients at and beside In. In our tests it moved some heavy elements' by next to nothing, and Bi's in Bi₂Se₃ by over half.", "The remaining notes are on the crystal's structure and ground state.", "r²SCAN+rVV10 puts Cu's and Ag's filled d levels too high, so such a compound's gap is typically 0.6 to 1.1 eV too narrow, and can close."], "caution": "Some of these results are doubtful; see the notes after them.", "values": {"sites": {"Sr": {"Vzz_1e21_V_per_m2": 1.78, "asymmetry": 0.38, "isotope": "87Sr", "quadrupole_coupling_size_MHz": 13.1, "highest_NQR_line_MHz": 2.16}, "Cu": {"Vzz_1e21_V_per_m2": 1.27, "asymmetry": 0.94, "Vzz_axis": "at 74° to its shortest bond (to Se)", "isotope": "63Cu", "quadrupole_coupling_size_MHz": 6.76, "highest_NQR_line_MHz": 3.84}, "In": {"Vzz_1e21_V_per_m2": -6.95, "asymmetry": 0.18, "isotope": "115In", "quadrupole_coupling_size_MHz": 130, "highest_NQR_line_MHz": 21.6}, "Se1": {"Vzz_1e21_V_per_m2": 4.67, "asymmetry": 0.94}, "Se2": {"Vzz_1e21_V_per_m2": 5.38, "asymmetry": 0.81}, "Se3": {"Vzz_1e21_V_per_m2": 9.8, "asymmetry": 0.28}}}, "structure": {"cell": {"a": 8.383, "b": 4.06, "c": 8.783, "beta": 103.79}, "sites": [["Sr", "2e", 0.1845, 0.25, 0.2462], ["Cu", "2e", 0.065, 0.25, 0.574], ["In", "2e", 0.6677, 0.25, 0.153], ["Se", "2e", 0.1084, 0.25, 0.8641], ["Se", "2e", 0.5625, 0.25, 0.8388], ["Se", "2e", 0.7683, 0.25, 0.4693]], "relaxed_in": "r²SCAN+rVV10", "starting_structure": "a calculated one from the Open Quantum Materials Database"}, "ground_state": {"method": "r²SCAN+rVV10", "program": "dft", "energy_above_hull_meV_per_atom": 44, "magnetic_order": "none"}, "notes_on_the_results": {"notes": ["By Löwdin's projections, Cu's d orbitals hold 9.81 electrons, and dxy + dx²−y² − (dxz + dyz)/2 − dz² is 0.00, with z along the axis of Vzz. These counts move charge from anions to cations, so they compare only between sites with like neighbours, and to about 0.03 electron. A positive imbalance makes Vzz more positive, but uneven p orbitals, which aren't counted, often outweigh it.", "Where the asymmetry is near 1, Vzz's sign and axis say little."]}, "run_times": {"this_property": ["r²SCAN+rVV10 single point with electric field gradients (12 atoms, 144 k-points): 12 s on 16 vCPUs (AMD EPYC).", "r²SCAN+rVV10 single point (12 atoms, 144 k-points): 14 s on 16 vCPUs (AMD EPYC).", "Together these used 6.9 vCPU-minutes."]}}